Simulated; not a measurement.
{"formula": "Co2Ir3Pt2", "space_group": "Cmmm", "property": "relaxed structure and formation energy", "method": {"name": "r²SCAN", "program": "dft", "known_error": "On magnetic metals in our tests, it missed measured formation enthalpies by 0.08 eV per atom and volumes by 2% on average. Its competing phases and elements may have used any of our builds. Put on one zero, their energies agreed within 0.13 meV per atom in nine of ten, but about one magnetic run in fifty ended in another state."}, "notes": ["A learned potential took the relaxation's first steps, and DFT finished it. No distortion of lower symmetry was looked for, except any that an order of spins or orbitals brings, so the crystal may be unstable against one.", "The values with spin–orbit coupling rest on a further run, with no atom moved and the spins started along c. All the others leave it out.", "The hull is built from a list of measured and predicted phases of these elements, in the same method. Most of those were relaxed by a learned potential and then loosely by DFT, which in a few left the potential's cell as it was.", "In our tests the cohesive energies of 22 transition metals missed by 0.4 eV per atom on average, and a compound carries its elements' errors in proportion.", "The states at the Fermi level are averaged over about 0.1 eV.", "A label such as Ir1 counts that element's sites, in the structure's order.", "The formation energy is relative to ferromagnetic fcc Co (lower in r²SCAN than its usual form), fcc Ir and fcc Pt.", "Our list of phases has no other structure of this formula, so none was compared.", "r²SCAN puts the magnetic metals Cr, Fe and Co too low in energy beside many of their compounds, so one that has been made can seem unstable, most of all where that element is among its competing phases. In our tests, the formation energies of CoSb, Co₂P, Zr₂Co, HfCo₂, FeGe, FeSi and Cr₃Si lay about 0.1 to 0.2 eV per atom above measured ones, but those of Pt's alloys with Cr or Fe (CrPt₃, FePt, FePt₃ and Fe₃Pt) lay about as far below.", "r²SCAN can give a metal moments that are too large, or that the real one lacks, and can choose the wrong order."], "caution": "Some of these results are doubtful; see the notes after them.", "values": {"formation_energy_eV_per_atom": 0.002, "energy_above_hull_meV_per_atom": 81, "cohesive_energy_eV_per_atom": 6.02, "band_gap_eV": 0.0, "states_at_fermi_level_per_eV_per_atom": 0.91, "unenhanced_sommerfeld_coefficient_mJ_per_K2_per_mol_of_atoms": 2.15, "density_g_per_cm3": 18.54, "volume_Å3_per_atom": 13.88, "magnetic_order": "antiferromagnetic", "kind_of_order_is_decided_in_this_method": false, "net_moment_μB_per_formula_unit": 0.0, "formation_energy_with_spin_orbit_eV_per_atom": 0.004, "band_gap_with_spin_orbit_eV": 0.0, "states_at_fermi_level_with_spin_orbit_per_eV_per_atom": 0.91, "dimensions_of_bonding": 3, "is_polar": false, "nearest_neighbours_Å": {"Co–Pt": 2.61, "Co–Ir": 2.63, "Ir–Ir": 2.69}, "neighbours": {"Co": "4 Pt at 2.61 Å, 4 Ir at 2.63 Å and 4 Co at 2.69 Å [cuboctahedron]", "Ir1": "12 Ir (4 at 2.69 and 8 at 2.70 Å) [cuboctahedron]", "Ir2": "4 Co at 2.63 Å and 8 Ir (4 at 2.69 and 4 at 2.70 Å) [cuboctahedron]", "Pt": "4 Co at 2.61 Å and 6 Pt (4 at 2.69 and 2 at 2.72 Å)"}, "shortest_distances_of_other_pairs_Å": {"Ir–Pt": 3.6}, "lowest_mixture_of_other_formulas": [{"formula": "Ir", "share_of_atoms": 0.429}, {"formula": "CoPt2", "space_group": "I4/mmm", "share_of_atoms": 0.343, "formation_energy_eV_per_atom": -0.152, "structure_is_from": "Alexandria"}, {"formula": "Co3Pt", "space_group": "P6_3/mmc", "share_of_atoms": 0.229, "formation_energy_eV_per_atom": -0.117, "structure_is_from": "the Materials Project"}], "energy_above_that_mixture_meV_per_atom": 81}, "structure": {"cell": {"a": 2.693, "b": 26.785, "c": 2.693}, "sites": [["Co", "4i", 0, 0.139, 0], ["Ir", "2a", 0, 0, 0], ["Ir", "4j", 0, 0.4284, 0.5], ["Pt", "4j", 0, 0.2942, 0.5]], "relaxed_in": "r²SCAN", "before_relaxation": {"source": "a calculated one from the Alexandria database", "space_group": "Cmmm", "cell": {"a": 2.715, "b": 26.886, "c": 2.71}, "sites": [["Co", "4i", 0, 0.1383, 0], ["Ir", "2a", 0, 0, 0], ["Ir", "4j", 0, 0.4278, 0.5], ["Pt", "4j", 0, 0.2943, 0.5]]}}, "notes_on_the_results": {"notes": ["The magnetic order is undecided, since the lowest states are too close to rank with confidence."]}, "run_times": {"relaxation_and_ground_state": ["The learned potential PET-OMat, first guess at the structure, which DFT may not use (7 atoms): 13 s on 4 vCPUs (AMD EPYC).", "r²SCAN single point, 13 runs: from 11 s (7 atoms, 320 k-points, light settings) to 56 s (14 atoms, 160 k-points, spin-polarised, light settings) on 4 vCPUs, summing to 6.8 min.", "r²SCAN single point, 13 runs (spin-polarised): from 14 s (7 atoms, 900 k-points) to 51 s (28 atoms, 160 k-points, light settings) on 16 vCPUs, summing to 5.3 min.", "r²SCAN relaxation, 8 runs (spin-polarised): from 15 s (7 atoms, 864 k-points, 4 steps) to 1.9 min (28 atoms, 180 k-points, 6 steps) on 16 vCPUs, summing to 5.5 min.", "r²SCAN single point with band energies (14 atoms, 432 k-points, bands at 261 k-points, spin-polarised): 50 s on 16 vCPUs (AMD EPYC).", "r²SCAN single point with density of states (14 atoms, 126 k-points, 1,008-point k-mesh for the density of states, spin-polarised): 26 s on 16 vCPUs (AMD EPYC).", "r²SCAN+SOC single point with density of states (14 atoms, 126 k-points, 1,008-point k-mesh for the density of states): 1.9 min on 16 vCPUs (AMD EPYC).", "Together these used 4.2 vCPU-hours."]}}